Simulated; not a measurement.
{"formula": "Ca5V3O12", "space_group": "Pnma", "property": "magnetic moments under pressure", "method": {"name": "r²SCAN+U (U = 1 eV on V), from cells of slightly less and more volume with the shape and atoms relaxed, at 0 K", "program": "dft", "known_error": "In our tests of r²SCAN on three strongly magnetic metals, the net moment's fall with pressure was within 12% of the measured one in two of them, but three times too small in YFe₂, and in 29 crystals whose d ln m/d ln V was 1 or more, another meta-GGA found no magnetic order in half, and typically differed by a factor of two in the rest."}, "notes": ["The remaining notes are on the crystal's structure and ground state.", "r²SCAN+U can choose the wrong magnetic order, or give one to a crystal that really has none.", "A U can give moments to a compound with one d electron that really has none, as it does the metal SrVO₃, and VO₂, whose ions really pair."], "caution": "Some of these results are doubtful; see the notes after them.", "structure": {"cell": {"a": 6.771, "b": 15.989, "c": 10.398}, "sites": [["Ca", "4c", 0.0455, 0.25, 0.1859], ["Ca", "8d", 0.1267, 0.5918, 0.565], ["Ca", "8d", 0.1798, 0.6062, 0.1688], ["V", "4c", 0.027, 0.25, 0.5787], ["V", "8d", 0.1392, 0.5721, 0.8708], ["O", "4c", 0.2759, 0.25, 0.5959], ["O", "4c", 0.4506, 0.25, 0.0779], ["O", "8d", 0.042, 0.1205, 0.0367], ["O", "8d", 0.0541, 0.6578, 0.3562], ["O", "8d", 0.0763, 0.0099, 0.7684], ["O", "8d", 0.1874, 0.0415, 0.4866], ["O", "8d", 0.2206, 0.652, 0.769]], "relaxed_in": "r²SCAN+U (U = 1 eV on V)", "starting_structure": "a calculated one from the Materials Project"}, "values": {"log_moment_slope_with_log_volume": 0.13, "hydrostatic_bulk_modulus_GPa": 51.9}, "ground_state": {"method": "r²SCAN+U", "program": "dft", "energy_above_hull_meV_per_atom": 0, "magnetic_order": "ferromagnetic", "kind_of_order_is_decided_in_this_method": false}, "notes_on_the_results": {"notes": ["Those differ slightly, which adds to the error of any difference between the runs, and can by itself fail a check.", "With 2% less and more volume (steps of 0.02 in ln V), and the shape and atoms relaxed, in the same magnetic order, the pressure changes by +1.07 and −1.00 GPa, which is a bulk modulus of 51.9 GPa. Each 1% of volume changes a by 0.72%, b by −0.08% and c by 0.35%.", "The integral of the spin density's size, which is 0.06 μB per atom, changes by −0.13% when squeezed and by +0.38% when stretched, so d ln m/d ln V is 0.13. The net moment doesn't change.", "A small strain leads to a lower energy, so the structure may be unstable, and these results are for it with its symmetry kept.", "The remaining notes are on the crystal's structure and ground state.", "The magnetic order is undecided, since the lowest states are too close to rank with confidence.", "The ground state's Fermi level lies less than 0.1 eV above a gap of about 3.5 eV, with 4 electrons between them for every 80 atoms, and about 0.1 eV below a gap of about 0.6 eV, with 4 holes between them for every 80 atoms. A functional without exact exchange, or a high symmetry, can spread out a carrier that the real crystal traps.", "The crystal comes out as a metal with its U, which suits insulators: a U favours moments, and an order of charges or orbitals that would open a gap can be missed."]}, "run_times": {"this_property": ["r²SCAN+U relaxation in a fixed cell, 5 runs (80 atoms, 96 k-points, spin-polarised): from 4.0 min (2 steps) to 9.7 min (6 steps) on 16 vCPUs (AMD EPYC), summing to 34 min.", "r²SCAN+U relaxation in a fixed cell (80 atoms, 96 k-points, spin-polarised, 6 steps): 26 min on 32 vCPUs (AMD EPYC).", "Together these used 23 vCPU-hours."]}}